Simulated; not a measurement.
{"formula": "Ca2RuSbO6", "space_group": "P2_1/c", "property": "lattice thermal conductivity", "of": {"temperature_K": 600}, "method": {"name": "the phonons' Boltzmann equation with three-phonon, four-phonon and isotope scattering but none by spins, and wave-like tunnelling between branches, on forces from r²SCAN", "program": "The DFT code, phono3py 4.13 and FourPhonon 1.3, with our own scripts for the force constants", "known_error": "In our test of r²SCAN near 300 K on 7 crystals with such strongly damped phonons, it was typically a factor of 1.4 from the measured value, and mostly too low. None of those was a metal or a magnet, or held hydrogen."}, "notes": ["The crystal is taken as perfectly ordered, and any mixing of its elements on one kind of site, as in a solid solution, would usually lower the conductivity, and greatly if their masses differ widely.", "The conductivity is a mean over directions, for the perfect lattice as it is at 0 K, whether or not that survives to this temperature.", "The force constants were fitted to the forces in 36 randomly displaced supercells, with Born charges found by perturbation theory with PBEsol+U, on the crystal as relaxed in that, with a U of 3.5 eV on Ru.", "The forces are those of the antiferromagnetic state that was calculated, at 0 K. Heat that the spins carry is left out, and so is their scattering of phonons. That scattering would lower the lattice's part, above all where the spins are disordered. In our test at 300 K, MnF₂, MnO and MnTe, and NiO and Fe₂O₃ with a U, came out at 0.7 to 1.4 times their measured conductivities, but Cr₂O₃ at 3.4 times.", "The strongest bonds set the cubic forces' share, which says little of a loosely held atom.", "The carriers' medians are weighted by the heat that each mode carries, and that of the free path needn't be the product of the other two. These medians follow whichever modes still carry the heat, so more scattering can raise them.", "Branches are counted from the lowest at each wavevector.", "The phonons' mesh has 315 wavevectors, and a listed mode's share of the heat is that of all its equivalent wavevectors together. The modes nearest Γ also stand for the longer waves that the mesh misses, so their shares, and those of the lowest frequencies, depend on the mesh. The four-phonon rates are sampled at random, so the lifetime and share of a mode that is scattered mostly that way can be far off.", "Tunnelling between branches is in the conductivity, and is left out of the shares of the heat and of the medians.", "An element's sites are numbered in the order in which the structure lists them.", "The heat capacity and the diffusivity too are the vibrations' alone.", "Wavevectors q are in the reciprocal axes of the conventional cell.", "The values leave out spin–orbit coupling.", "The remaining notes are on the crystal's structure and ground state.", "The magnetic orders were compared without spin–orbit coupling, which is strong on Ru, and can change which is lowest.", "r²SCAN can choose the wrong magnetic order, or give one to a crystal that really has none."], "caution": "Some of these results are doubtful; see the notes after them.", "values": {"conductivity_W_per_m_K": 3.4, "conductivity_by_axis_W_per_m_K": {"a": 3.3, "b": 3.4, "c": 3.1}, "principal_conductivities_W_per_m_K": [3.0, 3.4, 3.9], "isotopically_pure_conductivity_W_per_m_K": 3.4, "conductivity_in_100_nm_grains_W_per_m_K": 2.9, "conductivity_by_axis_within_one_100_nm_grain_W_per_m_K": {"a": 2.8, "b": 2.9, "c": 2.6}, "frequency_below_which_heat_is_carried_in_100_nm_grains_cm-1": {"50%": 85, "90%": 261}, "percent_of_heat_by_the_lowest_three_branches_in_100_nm_grains": 67, "lattice_thermal_diffusivity_mm2_per_s": 1.0, "isochoric_heat_capacity_MJ_per_m3_K": 3.28, "heat_carriers": {"median_free_path_nm": 16, "median_speed_km_per_s": 3.5, "median_lifetime_ps": 3.6, "percent_of_heat_capacity_that_carries_half_the_heat": 0.59}, "frequency_below_which_heat_is_carried_cm-1": {"50%": 80, "90%": 227}, "percent_of_heat_by_frequency_cm-1": {"0 to 50": 21, "50 to 100": 46, "100 to 150": 17, "150 to 200": 4, "200 to 250": 4, "250 to 300": 3, "300 to 350": 2, "over 350": 4}, "percent_of_heat_by_branch": {"1": 22, "2": 23, "3": 28, "4": 5, "5": 3, "6": 1, "7 to 60": 18}, "modes_that_carry_the_most_heat": [{"branch": 3, "at": "q = (0, 1/7, 0)", "equivalent_wavevectors": 2, "frequency_cm-1": 59, "speed_km_per_s": 6.9, "lifetime_ps": 11, "percent_of_heat": 4.3}, {"branch": 3, "at": "q = (1/9, 0, 0)", "equivalent_wavevectors": 2, "frequency_cm-1": 56, "speed_km_per_s": 6.7, "lifetime_ps": 12, "percent_of_heat": 3.8}, {"branch": 3, "at": "q = (0, 1/7, 1/5)", "equivalent_wavevectors": 4, "frequency_cm-1": 85, "speed_km_per_s": 6.7, "lifetime_ps": 5.4, "percent_of_heat": 3.2}, {"branch": 2, "at": "q = (1/9, 0, 0)", "equivalent_wavevectors": 2, "frequency_cm-1": 34, "speed_km_per_s": 4.0, "lifetime_ps": 26, "percent_of_heat": 3.0}, {"branch": 3, "at": "q = (1/9, 0, −1/5)", "equivalent_wavevectors": 2, "frequency_cm-1": 51, "speed_km_per_s": 6.3, "lifetime_ps": 9.2, "percent_of_heat": 2.5}, {"branch": 3, "at": "q = (1/9, 1/7, 0)", "equivalent_wavevectors": 4, "frequency_cm-1": 83, "speed_km_per_s": 6.7, "lifetime_ps": 4.2, "percent_of_heat": 2.5}, {"branch": 3, "at": "q = (0, 0, 1/5)", "equivalent_wavevectors": 2, "frequency_cm-1": 62, "speed_km_per_s": 7.0, "lifetime_ps": 6.1, "percent_of_heat": 2.2}, {"branch": 3, "at": "q = (1/9, 1/7, −1/5)", "equivalent_wavevectors": 4, "frequency_cm-1": 80, "speed_km_per_s": 6.6, "lifetime_ps": 3.9, "percent_of_heat": 2.2}], "heat_capacity_weighted_anharmonic_linewidth_percent_of_frequency": 4.2, "cubic_forces_at_classical_thermal_displacements_percent_of_harmonic": 24, "four_phonon_percent_of_heat_carrying_phonons_scattering": 15, "tunnelling_percent_of_conductivity": 22}, "structure": {"cell": {"a": 5.408, "b": 5.673, "c": 9.338, "beta": 124.3}, "sites": [["Ca", "4e", 0.232, 0.0574, 0.7503], ["Ru", "2a", 0, 0, 0], ["Sb", "2d", 0.5, 0, 0.5], ["O", "4e", 0.152, 0.1901, 0.4503], ["O", "4e", 0.2553, 0.706, 0.4474], ["O", "4e", 0.3544, 0.0382, 0.2516]], "relaxed_in": "r²SCAN", "starting_structure": "a calculated one from the Alexandria database"}, "ground_state": {"method": "r²SCAN", "program": "dft", "energy_above_hull_meV_per_atom": 62, "magnetic_order": "antiferromagnetic"}, "notes_on_the_results": {"notes": ["Those differ slightly, which adds to the error of any difference between the runs, and can by itself fail a check.", "The direction of the lowest principal value lies 20° from c.", "The conductivity would be 18% higher without four-phonon scattering, and unchanged in the relaxation-time approximation.", "Our own correction for the longest sound waves, which phono3py's mesh samples poorly, gives 13% of the conductivity.", "The grains' walls are taken to scatter every phonon. The conductivity in grains includes 0.74 W/(m K) of tunnelling, which was calculated again with the walls' scattering added to the modes' widths. The values by axis within one grain include tunnelling.", "Tunnelling isn't calculated again for the mean values without four-phonon scattering and with one isotope of each element, but is held at 0.74 W/(m K).", "By the fitted force constants, the lowest optical mode at Γ is 113 cm⁻¹, moving the atoms mostly along a, with 40% of its kinetic energy on Sb, 26% on O (14% on O1 and 11% on O2), 18% on Ca and 16% on Ru; and the lowest mode of the waves that double the cell, at q = (0, 0, 1/2), is 75 cm⁻¹, moving the atoms mostly along a, with 34% of its kinetic energy on Sb, 24% on O, 23% on Ru and 19% on Ca. A mode can be low because its atoms are heavy, so these shares needn't show which atom is held most loosely.", "At 600 K its phonons are strongly damped. Heat then also shifts their frequencies, which is left out, and can change the value by a third or more.", "A separate calculation of its harmonic spectrum, by frozen waves, found no imaginary mode at its own wavevectors.", "The remaining notes are on the crystal's structure and ground state.", "Without a U, the gap in r²SCAN of a compound with moments on an open d shell can be several times too narrow."]}, "run_times": {"this_property": ["Drawing of randomly displaced supercells: 3 s on 4 vCPUs (AMD EPYC).", "r²SCAN single point, 39 runs (spin-polarised): from 93 s (120 atoms, 2×2×2 k-mesh) to 20 min (200 atoms, 9 k-points) on 16 vCPUs, summing to 4.3 h.", "r²SCAN single point (200 atoms, 2×2×2 k-mesh, spin-polarised): 22 min on 32 vCPUs (Intel Xeon).", "PBEsol+U single point, 3 runs (40 atoms, spin-polarised): from 24 s (24 k-points) to 64 s (96 k-points) on 16 vCPUs (Intel Xeon), summing to 2.0 min.", "PBEsol+U search for the lowest filling of the orbitals (40 atoms, 9 k-points, spin-polarised, light settings): 3.8 min on 4 vCPUs (Intel Xeon).", "PBEsol+U relaxation (40 atoms, 24 k-points, spin-polarised, 6 steps): 29 s on 16 vCPUs (Intel Xeon).", "PBEsol+U single point with band energies, 3 runs (40 atoms, 96 k-points, spin-polarised): from 24 s (bands at 10 k-points) to 94 s (bands at 63 k-points) on 16 vCPUs, summing to 3.1 min.", "PBEsol+U DFPT permittivity and Born charges with their ground state (40 atoms, 32 k-points, further k-points of its own for the field's response, spin-polarised): 2.1 min on 16 vCPUs (AMD EPYC).", "phono3py and FourPhonon, phonon Boltzmann transport with three-phonon scattering and randomly sampled four-phonon processes, after a fit of force constants to given forces (20 atoms, 315 three-phonon q-points): 5.8 min on 16 vCPUs (AMD EPYC).", "Together these used 84 vCPU-hours."]}}